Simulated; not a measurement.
{"series": "Core levels after adsorption of SiH2Cl2 on the bare (100) faces of cubic nitrides and carbides", "what_changes": "the compound", "about": "These values are gathered from the members' own records, and the series may have further members that aren't given here. A pair of members is compared in the methods that have both. The methods disagree on it if two put it in opposite orders, each by more than any stated margin, and it's otherwise too close to tell if one is within that margin. Signs are counted likewise. A percentage is null where the mean size is within the margin. Agreement between methods doesn't show that they're right.", "quantities": [{"quantity": "Si 2p3/2 binding energy from the Fermi level, in eV", "methods_and_checks": ["Plane-wave PAW DFT in VASP 6.6.1, as the difference of total energies with and without a core hole, corrected on a surface for the hole's periodic images. Each functional takes the same structure, which r²SCAN+rVV10 in our DFT code relaxed, mostly from a learned potential's proposal. Each element's binding energies are tied to one measured line, so the functionals' agreement on their size shows little, and it's their changes between members that test them. The runs have a frozen core, and on our test molecules r²SCAN's 2p shifts of Al, Si, P and S were on average 6 to 7% larger than all-electron PySCF's, by up to 0.6 eV, and some metals' were off by as large a share or more. A small shift whose initial- and final-state parts nearly cancel can be off by a larger one. A member with unlike atoms of an element gives the sort that its note names. Unless the quantity names an element, that atom can be of another element from one member to the next, as the one that binds comes first. Outside metals each face has its own zero, its vacuum level, so a change of binding energy between faces includes that of their potentials, and spectra wouldn't show it as it stands. Members can differ in their site and coverage, and their own records have the known errors."], "members": [{"member": "bare TiN(100)", "note": "2p3/2 of Si in SiH2Cl2, bonded to 2 H and 2 Cl, and to N of the surface; its sort is unchecked against measurements", "r²SCAN": 101.93, "RPBE": 101.78, "PBEsol": 101.74}, {"member": "bare cubic TaN(100), distorted", "note": "2p3/2 of Si in SiH2Cl2, bonded to 2 H and 2 Cl, and to N of the surface; its own record has a doubt; its sort is unchecked against measurements. Here the slab is probably too thin or too distorted, so Ta's lines may be off by 0.8 eV, which can be most of a shift, and others are less sure.", "r²SCAN": 102.18, "RPBE": 102.05, "PBEsol": 101.96}], "agreement": {"margin": 0.1, "all methods": {"on_each_member's_sign": {"agree": 2, "disagree": 0}, "on_each_pair's_order": {"agree": 1, "disagree": 0}}, "RPBE against r²SCAN": {"on_each_member's_sign": {"agree": 2, "disagree": 0}, "on_each_pair's_order": {"agree": 1, "disagree": 0}, "mean_difference": -0.14, "mean_absolute_difference_as_percent_of_the_mean_size": 0.1, "mean_absolute_difference_in_changes_between_members_as_percent_of_their_mean_size": 8.0}, "PBEsol against r²SCAN": {"on_each_member's_sign": {"agree": 2, "disagree": 0}, "on_each_pair's_order": {"agree": 1, "disagree": 0}, "mean_difference": -0.205, "mean_absolute_difference_as_percent_of_the_mean_size": 0.2, "mean_absolute_difference_in_changes_between_members_as_percent_of_their_mean_size": 12.0}}}, {"quantity": "shift from free SiH2Cl2's Si bonded to 2 H and 2 Cl, in eV", "methods_and_checks": ["Plane-wave PAW DFT in VASP 6.6.1, as the difference of total energies with and without a core hole, corrected on a surface for the hole's periodic images. Each functional takes the same structure, which r²SCAN+rVV10 in our DFT code relaxed, mostly from a learned potential's proposal. Each element's binding energies are tied to one measured line, so the functionals' agreement on their size shows little, and it's their changes between members that test them. The runs have a frozen core, and on our test molecules r²SCAN's 2p shifts of Al, Si, P and S were on average 6 to 7% larger than all-electron PySCF's, by up to 0.6 eV, and some metals' were off by as large a share or more. A small shift whose initial- and final-state parts nearly cancel can be off by a larger one. A member with unlike atoms of an element gives the sort that its note names. Unless the quantity names an element, that atom can be of another element from one member to the next, as the one that binds comes first. Outside metals each face has its own zero, its vacuum level, so a change of binding energy between faces includes that of their potentials, and spectra wouldn't show it as it stands. Members can differ in their site and coverage, and their own records have the known errors."], "members": [{"member": "bare TiN(100)", "note": "2p3/2 of Si in SiH2Cl2, bonded to 2 H and 2 Cl, and to N of the surface; counted from free SiH2Cl2's Si bonded to 2 H and 2 Cl; its sort is unchecked against measurements", "r²SCAN": -4.21, "RPBE": -4.29, "PBEsol": -4.09}, {"member": "bare cubic TaN(100), distorted", "note": "2p3/2 of Si in SiH2Cl2, bonded to 2 H and 2 Cl, and to N of the surface; counted from free SiH2Cl2's Si bonded to 2 H and 2 Cl; its own record has a doubt; its sort is unchecked against measurements. Here the slab is probably too thin or too distorted, so Ta's lines may be off by 0.8 eV, which can be most of a shift, and others are less sure.", "r²SCAN": -3.39, "RPBE": -3.46, "PBEsol": -3.29}], "agreement": {"margin": 0.1, "all methods": {"on_each_member's_sign": {"agree": 2, "disagree": 0}, "on_each_pair's_order": {"agree": 1, "disagree": 0}}, "RPBE against r²SCAN": {"on_each_member's_sign": {"agree": 2, "disagree": 0}, "on_each_pair's_order": {"agree": 1, "disagree": 0}, "mean_difference": -0.075, "mean_absolute_difference_as_percent_of_the_mean_size": 2.0, "mean_absolute_difference_in_changes_between_members_as_percent_of_their_mean_size": 1.2}, "PBEsol against r²SCAN": {"on_each_member's_sign": {"agree": 2, "disagree": 0}, "on_each_pair's_order": {"agree": 1, "disagree": 0}, "mean_difference": 0.11, "mean_absolute_difference_as_percent_of_the_mean_size": 2.9, "mean_absolute_difference_in_changes_between_members_as_percent_of_their_mean_size": 2.4}}}, {"quantity": "Cl 2p3/2 binding energy from the Fermi level, in eV", "methods_and_checks": ["Plane-wave PAW DFT in VASP 6.6.1, as the difference of total energies with and without a core hole, corrected on a surface for the hole's periodic images. Each functional takes the same structure, which r²SCAN+rVV10 in our DFT code relaxed, mostly from a learned potential's proposal. Each element's binding energies are tied to one measured line, so the functionals' agreement on their size shows little, and it's their changes between members that test them. The runs have a frozen core, and on our test molecules r²SCAN's 2p shifts of Al, Si, P and S were on average 6 to 7% larger than all-electron PySCF's, by up to 0.6 eV, and some metals' were off by as large a share or more. A small shift whose initial- and final-state parts nearly cancel can be off by a larger one. A member with unlike atoms of an element gives the sort that its note names. Unless the quantity names an element, that atom can be of another element from one member to the next, as the one that binds comes first. Outside metals each face has its own zero, its vacuum level, so a change of binding energy between faces includes that of their potentials, and spectra wouldn't show it as it stands. Members can differ in their site and coverage, and their own records have the known errors."], "members": [{"member": "bare TiN(100)", "note": "2p3/2 of Cl in SiH2Cl2, bonded to Si, and to Ti of the surface; its sort is unchecked against measurements", "r²SCAN": 199.94, "RPBE": 199.83, "PBEsol": 199.78}, {"member": "bare cubic TaN(100), distorted", "note": "2p3/2 of Cl in SiH2Cl2, bonded to Si, and to Ta of the surface; its own record has a doubt; its sort is unchecked against measurements. Here the slab is probably too thin or too distorted, so Ta's lines may be off by 0.8 eV, which can be most of a shift, and others are less sure.", "r²SCAN": 199.86, "RPBE": 199.82, "PBEsol": 199.76}], "agreement": {"margin": 0.1, "all methods": {"on_each_member's_sign": {"agree": 2, "disagree": 0}, "on_each_pair's_order": {"agree": 0, "disagree": 0, "too_close_to_tell": 1}}, "RPBE against r²SCAN": {"on_each_member's_sign": {"agree": 2, "disagree": 0}, "on_each_pair's_order": {"agree": 0, "disagree": 0, "too_close_to_tell": 1}, "mean_difference": -0.075, "mean_absolute_difference_as_percent_of_the_mean_size": 0.0, "mean_absolute_difference_in_changes_between_members_as_percent_of_their_mean_size": null}, "PBEsol against r²SCAN": {"on_each_member's_sign": {"agree": 2, "disagree": 0}, "on_each_pair's_order": {"agree": 0, "disagree": 0, "too_close_to_tell": 1}, "mean_difference": -0.13, "mean_absolute_difference_as_percent_of_the_mean_size": 0.1, "mean_absolute_difference_in_changes_between_members_as_percent_of_their_mean_size": null}}}, {"quantity": "shift from free SiH2Cl2's Cl bonded to Si, in eV", "methods_and_checks": ["Plane-wave PAW DFT in VASP 6.6.1, as the difference of total energies with and without a core hole, corrected on a surface for the hole's periodic images. Each functional takes the same structure, which r²SCAN+rVV10 in our DFT code relaxed, mostly from a learned potential's proposal. Each element's binding energies are tied to one measured line, so the functionals' agreement on their size shows little, and it's their changes between members that test them. The runs have a frozen core, and on our test molecules r²SCAN's 2p shifts of Al, Si, P and S were on average 6 to 7% larger than all-electron PySCF's, by up to 0.6 eV, and some metals' were off by as large a share or more. A small shift whose initial- and final-state parts nearly cancel can be off by a larger one. A member with unlike atoms of an element gives the sort that its note names. Unless the quantity names an element, that atom can be of another element from one member to the next, as the one that binds comes first. Outside metals each face has its own zero, its vacuum level, so a change of binding energy between faces includes that of their potentials, and spectra wouldn't show it as it stands. Members can differ in their site and coverage, and their own records have the known errors."], "members": [{"member": "bare TiN(100)", "note": "2p3/2 of Cl in SiH2Cl2, bonded to Si, and to Ti of the surface; counted from free SiH2Cl2's Cl bonded to Si; its sort is unchecked against measurements", "r²SCAN": -3.81, "RPBE": -3.93, "PBEsol": -3.77}, {"member": "bare cubic TaN(100), distorted", "note": "2p3/2 of Cl in SiH2Cl2, bonded to Si, and to Ta of the surface; counted from free SiH2Cl2's Cl bonded to Si; its own record has a doubt; its sort is unchecked against measurements. Here the slab is probably too thin or too distorted, so Ta's lines may be off by 0.8 eV, which can be most of a shift, and others are less sure.", "r²SCAN": -3.31, "RPBE": -3.38, "PBEsol": -3.21}], "agreement": {"margin": 0.1, "all methods": {"on_each_member's_sign": {"agree": 2, "disagree": 0}, "on_each_pair's_order": {"agree": 1, "disagree": 0}}, "RPBE against r²SCAN": {"on_each_member's_sign": {"agree": 2, "disagree": 0}, "on_each_pair's_order": {"agree": 1, "disagree": 0}, "mean_difference": -0.095, "mean_absolute_difference_as_percent_of_the_mean_size": 2.7, "mean_absolute_difference_in_changes_between_members_as_percent_of_their_mean_size": 10.0}, "PBEsol against r²SCAN": {"on_each_member's_sign": {"agree": 2, "disagree": 0}, "on_each_pair's_order": {"agree": 1, "disagree": 0}, "mean_difference": 0.07, "mean_absolute_difference_as_percent_of_the_mean_size": 2.0, "mean_absolute_difference_in_changes_between_members_as_percent_of_their_mean_size": 12.0}}}, {"quantity": "shift from the substrate's own line, of a surface atom that the species has changed, in eV", "methods_and_checks": ["Plane-wave PAW DFT in VASP 6.6.1, as the difference of total energies with and without a core hole, corrected on a surface for the hole's periodic images. Each functional takes the same structure, which r²SCAN+rVV10 in our DFT code relaxed, mostly from a learned potential's proposal. Each element's binding energies are tied to one measured line, so the functionals' agreement on their size shows little, and it's their changes between members that test them. The runs have a frozen core, and on our test molecules r²SCAN's 2p shifts of Al, Si, P and S were on average 6 to 7% larger than all-electron PySCF's, by up to 0.6 eV, and some metals' were off by as large a share or more. A small shift whose initial- and final-state parts nearly cancel can be off by a larger one. A member with unlike atoms of an element gives the sort that its note names. Unless the quantity names an element, that atom can be of another element from one member to the next, as the one that binds comes first. Outside metals each face has its own zero, its vacuum level, so a change of binding energy between faces includes that of their potentials, and spectra wouldn't show it as it stands. Members can differ in their site and coverage, and their own records have the known errors."], "members": [{"member": "bare TiN(100)", "note": "2p3/2 of surface Ti bonded to 5 N, and to Cl of the species; its sort is unchecked against measurements", "r²SCAN": -0.01, "RPBE": -0.02, "PBEsol": -0.02}, {"member": "bare cubic TaN(100), distorted", "note": "4f7/2 of surface Ta bonded to 5 N, and to Cl of the species; its own record has a doubt; its sort is unchecked against measurements. Here the slab is probably too thin or too distorted, so Ta's lines may be off by 0.8 eV, which can be most of a shift, and others are less sure.", "r²SCAN": -0.11, "RPBE": -0.14, "PBEsol": -0.15}], "agreement": {"margin": 0.1, "all methods": {"on_each_member's_sign": {"agree": 1, "disagree": 0, "too_close_to_tell": 1}, "on_each_pair's_order": {"agree": 0, "disagree": 0, "too_close_to_tell": 1}}, "RPBE against r²SCAN": {"on_each_member's_sign": {"agree": 1, "disagree": 0, "too_close_to_tell": 1}, "on_each_pair's_order": {"agree": 0, "disagree": 0, "too_close_to_tell": 1}, "mean_difference": -0.02, "mean_absolute_difference_as_percent_of_the_mean_size": null, "mean_absolute_difference_in_changes_between_members_as_percent_of_their_mean_size": null}, "PBEsol against r²SCAN": {"on_each_member's_sign": {"agree": 1, "disagree": 0, "too_close_to_tell": 1}, "on_each_pair's_order": {"agree": 0, "disagree": 0, "too_close_to_tell": 1}, "mean_difference": -0.025, "mean_absolute_difference_as_percent_of_the_mean_size": null, "mean_absolute_difference_in_changes_between_members_as_percent_of_their_mean_size": null}}}]}